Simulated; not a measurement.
{"step": "CF2C(O)CHC(CF)O* → CC(O)CHC(CF2)O* + F*", "face": "θ-CuAl₂(101)", "about": "Part of a network of reactions for the thermal atomic layer deposition of CuAl2 on itself. The slab was cut from the crystal at rev-vdW-DF2's lattice (a = 6.044, c = 4.870 Å), and is 6.3 Å thick, with its lowest 42% of atoms held and Al and Cu outermost. In rev-vdW-DF2 its surface energy is 20% above that of the lowest face that was tried, (001), at chemical potentials midway between those of the film's equilibria with its two neighbouring solids. In rev-vdW-DF2's tests of this slab with Cl, CO and an adatom, a finer k-mesh than the energies' moved an energy of adsorption by up to 0.03 eV (2.5%), a wider cell (where the site was the same) by 0.01 eV (1.1%), and more held layers by 0.11 eV (10.4%), where the percentages are of those energies' mean size. By rev-vdW-DF2's static energies this ending would take up more Al even at the film's Al-poor limit, so a lone fragment here binds to a face that would probably be partly covered. The film is taken to be this form of the crystal, though it may grow in another, or be amorphous.", "method": "Plane-wave PAW DFT in our DFT code. rev-vdW-DF2 made the structures and vibrations, from starts that learned potentials proposed, and r²SCAN+rVV10, optB88-vdW and RPBE are single points on those structures. optB88-vdW is close kin to rev-vdW-DF2, so their agreement shows little, and RPBE has no dispersion, so it binds large fragments too weakly. A star marks what is adsorbed. Each fragment is alone in its cell on a clean face, where a film that grows is crowded and rough. Energies are electronic, with no zero-point energy unless they say so. The slab is Al64Cu32, with its lowest 40 atoms held, in a cell of 1.88 nm² by 22.5 Å, with a dipole correction. Its k-mesh is 2×2 shifted for structures and 2×2 shifted for energies, which are extrapolated from a Gaussian smearing of 0.2 eV. Each energy had a search for lower electronic states. rev-vdW-DF2's also tested for a magnet, and the other methods have spin only where it found one. Wavenumbers are with the slab held still, so by the reduced mass the stretch of a bond to one of its atoms is too low, by up to about half where that atom is much the lighter. Reactants and products are each at their lowest found, and apart, from runs that aren't among those timed here. Atoms count as bonded within 1.22 times the sum of their covalent radii plus 0.1 Å, and hollows of different stacking aren't told apart.", "search": "The learned potential PET-MAD began 18 scans and 40 guesses with the bonds half made, and refined the lowest, which it also tried at 24 other places. Another learned potential climbed from 32 copies of the lowest tops. DFT tried 4 of the lowest paths, and a lower one may exist. Moves between sites and conformers are taken to be faster than the step. One calculator jumped between all these structures, which is the likely cause of any warning on its trajectory's energy.", "known_errors": ["Against 15 barriers of small molecules on Ru, Rh, Ir and NiAl, derived from measurements (three are those of functionals that match molecular beams, one of them RPBE), the mean absolute error was 0.41 eV (46% of the mean size) in rev-vdW-DF2, 0.50 (55%) in r²SCAN+rVV10, 0.35 (39%) in optB88-vdW and 0.16 (18%) in RPBE. On average rev-vdW-DF2 put the 7 from the gas 0.56 eV (77%) too low, the 5 splittings on the surface 0.29 eV (31%) too low and the 3 recombinations 0.28 eV (22%) too high. In rev-vdW-DF2, 29 differences between them of over 0.2 eV (0.87 on average) were 58% off, and 86% had the right sign. So rev-vdW-DF2 missed our pass mark (0.2 eV and 25%, with differences under 50% off and 85% right in sign). RPBE met it. Trends between faces are barely tested. No measured case had a halogen, a precursor or a large ligand, or was on Mo or a silicide.", "A random 162 steps were searched again on PET-MAD alone, about three times as hard and from another seed. In rev-vdW-DF2 its top was over 0.1 eV lower (about 14% of a typical barrier) in 24, and that much higher in 11. Only 10 of the lower ones were converged saddles that lead to the products, and those were at most 0.5 eV lower.", "As a test of the program alone, VASP made r²SCAN+rVV10 single points on the same structures for 1099 steps of smaller fragments without spin. Its barriers differed from our DFT code's by a mean 0.004 eV (0.6% of their mean size), and by at most 0.03."], "outcome": "The top is a saddle that was converged on DFT's forces, with a negative curvature along its mode. DFT relaxations from its two sides gave the structures before and after it. Those could stop at 0.05 eV/Å, so either may be a shelf and no true minimum.", "top_above_the_reactants_eV": {"rev-vdW-DF2": 0.18, "r²SCAN+rVV10": 0.39, "optB88-vdW": 0.12, "RPBE": 0.28, "range": "0.27 eV, 111% of their mean size (0.27 eV without RPBE)"}, "reaction_energy_eV": {"rev-vdW-DF2": -2.23, "r²SCAN+rVV10": -2.35, "optB88-vdW": -2.3, "RPBE": -2.06, "range": "0.29 eV, 13% of their mean size (0.12 eV without RPBE)", "signs": "agree"}, "rates": {"about": "By transition-state theory, at kT/h over the highest in free energy of the top and the two sides, with no tunnelling, diffusion or count of equivalent paths. Where two fragments meet, a constant is per site, and is to be multiplied by both coverages. The adsorbate's atoms vibrate harmonically on a rigid slab, with imaginary modes and those under 50 cm⁻¹ raised to that, which understates the entropy of what is loosely bound.", "°C": [200, 300, 400], "forward": {"rev-vdW-DF2_zero_point_change_to_the_top_eV": -0.08, "rev-vdW-DF2_prefactor_over_the_top_at_300_°C_per_s": "1.8e+12", "log10_rate_constant_per_s": {"rev-vdW-DF2": [11.1, 11.3, 11.5], "r²SCAN+rVV10": [8.9, 9.5, 9.9], "optB88-vdW": [11.8, 11.9, 12.0], "RPBE": [10.0, 10.5, 10.8], "range": [2.9, 2.4, 2.1], "range_without_RPBE": [2.9, 2.4, 2.1]}}, "backward": {"rev-vdW-DF2_zero_point_change_to_the_top_eV": -0.02, "rev-vdW-DF2_prefactor_over_the_top_at_300_°C_per_s": "1.3e+12", "log10_rate_constant_per_s": {"rev-vdW-DF2": [-13.5, -9.0, -5.8], "r²SCAN+rVV10": [-16.9, -11.8, -8.2], "optB88-vdW": [-13.4, -8.9, -5.8], "RPBE": [-12.7, -8.3, -5.3], "range": [4.2, 3.5, 2.9], "range_without_RPBE": [3.5, 2.9, 2.4]}}}, "in_rev-vdW-DF2": {"apart": {"CF2C(O)CHC(CF)O*": "O to 2 Al; C to 1 Al and 1 Cu; O to 1 Al and 1 Cu", "CC(O)CHC(CF2)O*": "C to 4 Al; C to 1 Al; O to 1 Al (×2); C to 1 Cu", "F*": "F to 1 Al"}, "along_the_path": {"before": {"eV_against_the_top_on_the_structures_mesh": -0.05, "parting_C3–F4_Å": 1.5, "bonded": "O to 1 Al; C to 1 Cu; C to 1 Al and 1 Cu; F to 1 Al; O to 2 Al; C to 1 Al"}, "top": {"eV_against_the_top_on_the_structures_mesh": 0.0, "parting_C3–F4_Å": 1.75, "bonded": "O to 1 Al; C to 1 Cu; C to 1 Al and 1 Cu; F to 1 Al; O to 2 Al; C to 1 Al"}, "after": {"eV_against_the_top_on_the_structures_mesh": -2.21, "parting_C3–F4_Å": 3.12, "bonded": "O to 1 Al; C to 1 Cu (×2); C to 2 Al and 1 Cu; F to 1 Al; O to 2 Al; C to 1 Al"}}, "at_the_top": {"bonds_to_the_slab_Å": {"O1–Al(s)": [1.78], "C2–Cu(s)": [2.29], "C3–Al(s)": [2.0], "C3–Cu(s)": [2.08], "F4–Al(s)": [1.84], "O8–Al(s)": [1.97, 1.98], "C9–Al(s)": [2.13]}, "own_bonds_Å": {"O1–C2": 1.36, "C2–C3": 1.4, "C3–F4": 1.75, "C2–C5": 1.45, "C5–C7": 1.37, "C7–O8": 1.36, "C7–C9": 1.49, "C9–F10": 1.38, "C9–F11": 1.4}, "bader_charge_e": -3.53, "bader_charges_e": {"O1": -1.28, "C2": 0.53, "C3": -0.51, "F4": -0.74, "C5": -0.03, "C7": 0.53, "O8": -1.43, "C9": 0.58, "F10": -0.64, "F11": -0.63}, "work_function_eV": {"clean": 4.58, "with_it": 4.87}, "d_band_centre_of_the_bonded_atoms_when_clean_eV": -3.3, "largest_move_of_a_slab_atom_Å": 0.44, "wavenumbers_cm-1": "258i 63 131 140 156 171 176 187 212 259 287 310 355 375 458 480 497 550 593 626 633 747 796 874 905 968 1005 1137 1207 1250 1389 1495 3125", "structure_Å": "O1 0.00 0.00 1.57; C2 -0.48 -1.27 1.65; C3 0.43 -2.16 1.08; F4 0.13 -3.80 1.59; C5 -1.86 -1.51 2.04; H6 -2.13 -2.46 2.48; C7 -2.84 -0.59 1.77; O8 -2.57 0.56 1.09; C9 -4.30 -0.89 1.91; F10 -4.47 -2.03 2.68; F11 -4.94 0.15 2.58; Al(s) -0.81 0.86 0.23; Cu(s) -1.02 -2.08 -0.42; Al(s) 1.74 -1.77 -0.39; Al(s) -0.53 -4.50 0.01; Al(s) -3.46 1.55 -0.36; Al(s) -5.28 -1.06 0.02"}}, "notes": ["Whatever has over nine atoms other than H is in a wider cell than the rest. Each energy is taken against its own cell's clean slab."], "run_times": ["a search for a fragment's poses with the learned potential PET-MAD (107 atoms): 1,709 s on 16 vCPUs (Intel Xeon).", "a search for a step's saddles with the learned potential PET-MAD (107 atoms): 1,629 s on 16 vCPUs (Intel Xeon).", "rev-vdW-DF2 search for a saddle and its ends in our DFT code, with the learned potential PET-MAD choosing the steps, 2 runs (107 atoms): 1,022 to 1,534 s each on 16 vCPUs (AMD EPYC, Intel Xeon).", "rev-vdW-DF2 relaxation of a slab in our DFT code (96 atoms): 142 s on 16 vCPUs (Intel Xeon).", "rev-vdW-DF2 single point on a slab in our DFT code, with a search for lower electronic states, 3 runs (96 to 107 atoms): 22 to 245 s each on 16 vCPUs (AMD EPYC, Intel Xeon).", "r²SCAN+rVV10 single point on a slab in our DFT code, with a search for lower electronic states, 2 runs (96 to 107 atoms): 81 to 227 s each on 16 vCPUs (AMD EPYC, Intel Xeon).", "optB88-vdW single point on a slab in our DFT code, with a search for lower electronic states, 2 runs (96 to 107 atoms): 64 to 90 s each on 16 vCPUs (Intel Xeon).", "RPBE single point on a slab in our DFT code, with a search for lower electronic states, 2 runs (96 to 107 atoms): 20 to 32 s each on 16 vCPUs (AMD EPYC).", "searches for saddles and their ends with a learned potential, and not DFT (107 atoms): 23 s on one shared H100.", "rev-vdW-DF2 force constants of an adsorbate by finite differences in our DFT code, 2 runs (107 atoms): 879 to 888 s each on 16 vCPUs (AMD EPYC)."]}